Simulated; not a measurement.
{"formula": "Mg2Mo3O8", "space_group": "P6_3mc", "property": "point defect", "of": {"defect": "Mg vacancy", "site": ["Mg", "2b", "1/3", "2/3", 0]}, "method": {"name": "HSE06 supercell at one k-point, with the atoms held where r²SCAN left them after a search in PBEsol, and corrected for its size", "program": "VASP 6.6.1, with our DFT code for the band gap and the permittivities, and pydefect 0.10.1 for the correction", "known_error": "This sort of defect wasn't checked systematically, but donors' levels deeper than 0.1 eV were 0.3 eV from measured ones on average, and anion vacancies' 0.5 eV; it binds localised holes less deeply than our study in r²SCAN, by up to 2 eV in the widest gaps."}, "notes": ["At a charge of 0 or above, the vacancy's holes can bond the anions around it in many ways. So further starting structures brought those anions together, or moved one towards the empty site. The most promising new structures, if any, were also relaxed in r²SCAN, and count where it finds them clearly lower. A still lower one isn't ruled out.", "Each charge's spin was chosen at a k-point that splits degenerate levels, and in PBEsol unless another came close there, so a higher one may be the true one.", "The remaining notes are on the crystal's structure and ground state.", "A real form can lie above another if it is made at high pressure or temperature. DFT can also misrank two forms, as r²SCAN puts rutile above anatase, and hcp Co above bcc."], "caution": "Some of these results are doubtful; see the notes after them.", "structure": {"cell": {"a": 5.752, "c": 10.338}, "sites": [["Mg", "2b", "1/3", "2/3", 0], ["Mg", "2b", "1/3", "2/3", 0.3947], ["Mo", "6c", 0.1826, 0.8174, 0.6799], ["O", "2a", 0, 0, 0.0836], ["O", "2b", "1/3", "2/3", 0.8172], ["O", "6c", 0.1688, 0.8312, 0.2729], ["O", "6c", 0.4836, 0.5164, 0.5492]], "relaxed_in": "r²SCAN", "starting_structure": "a calculated one from the Materials Project"}, "values": {"host_band_gap_eV": 1.9, "stable_charges": null, "transition_levels": [{"charges": "+4/+2", "above_valence_band_eV": null, "below_conduction_band_eV": null}, {"charges": "+2/-1", "above_valence_band_eV": null, "below_conduction_band_eV": null}, {"charges": "-1/-2", "above_valence_band_eV": 1.0, "below_conduction_band_eV": 0.91}]}, "ground_state": {"method": "r²SCAN", "program": "our DFT code", "energy_above_hull_meV_per_atom": 59, "magnetic_order": "none"}, "notes_on_the_results": {"notes": ["Charges from +4 to −2 were calculated, in a supercell of 78 atoms whose images lie 10.0 Å apart. There, at one mean-value k-point, away from Γ, VASP relaxed 45 defect structures with PBEsol, and then, with r²SCAN, the best at each charge that the defect held. A relaxation stops, often at its first step in the second functional, once it is predicted to gain under 4 meV more in the first or 8 meV in the second, and that gain is counted. One that runs out of steps may have up to 50 meV left. The size correction (after Kumagai and Oba) uses a static permittivity of 7 to 21 by axis. Of two sites it is on the one that is lowest at a charge of −2, by 0.34 eV in PBEsol. Its other charges were started only there, and on another site its levels may differ.", "VASP then ran HSE06 on seven of the defect's structures and on the perfect cell, with the atoms held. Those are the states that were stable in r²SCAN or might become so, and the hybrid hasn't tested any other charge. The valence-band top is the perfect cell's highest level, moved by r²SCAN's step from its k-point to the true top, and the gap of 1.9 eV is HSE06's by our DFT code.", "The study in r²SCAN has these doubts. At a charge of +4, but for the move of the valence-band top to HSE06's, holes are bound hardly more deeply than in the perfect crystal, if at all, and may lie on the host. So that charge isn't counted. At a charge of +1, but for the move of the valence-band top to HSE06's, holes are bound hardly more deeply than in the perfect crystal, if at all, and may lie on the host. So that charge isn't counted. By this method a hole also traps itself in the perfect crystal, by 0.42 eV, so no more than the rest of its depth binds it to the defect. Whether a charge more positive than 0 is stable isn't known, since that turns on an energy that this method can't give. The hybrid ran only on its structures, so a level beside a charge of +4 and +1 isn't settled here either.", "As the Fermi level rises through the gap, the defect's charge seems to go from +4 to +2, then −1, then −2. (+4/+2) isn't settled, and came out 0.65 eV above the valence-band top and 1.25 eV below the conduction-band bottom. It takes more than one electron at once, but there the charge +3 lies 0.03 eV higher, so near that a negative U isn't shown. (+2/−1) isn't settled: at a charge of 0, a further hole may well be held like the one before it, but this method can't show by how much. Whatever that state's energy, the charges +1 and −1 cross 0.73 eV above the valence-band top and 1.17 eV below the conduction-band bottom, so the acceptor level is at least that deep. The charge of +2 may not be stable at all, since the state at a charge of 0 may lie lower. (−1/−2) lies 1.00 eV above the valence-band top and 0.91 eV below the conduction-band bottom.", "Counting from the valence-band top, the study from r²SCAN's energies, in the same gap, has (+4/+2) at 0.65 eV; (+2/+1) at 0.82 eV; (+1/−1) unsettled at 0.83 eV; (−1/−2) at 0.91 eV. That study's energy at a charge of −1 isn't plain r²SCAN's, whose self-interaction tends to spread a carrier. The trapped hole's energy is taken from its orbital, as calculated in the same structure without that carrier. Not all of that study's levels are settled.", "At a charge of −2, its 4 nearest O (at first 1.89 Å away) move by under 0.05 Å on average. At a charge of −1, with one unpaired electron and 51% of the atoms' spin on one Mo, its 4 nearest O (at first 1.89 Å away) move by under 0.05 Å on average. At a charge of +2, its 4 nearest O (at first 1.89 Å away) move by under 0.05 Å on average. At a charge of +4, with two unpaired electrons and 76% of the atoms' spin on four Mo, its 4 nearest O (at first 1.89 Å away) move by up to 0.2 Å outwards and 0.1 Å inwards.", "At a charge of −1, HSE06 leaves a force of 0.9 eV/Å, net of any in the perfect cell, on an atom, so that state might gain up to some tenths of an eV by relaxing. With self-interaction taken out, the study in r²SCAN traps a hole 0.91 eV from the valence-band top, at a charge of −1. Methods can differ by half an eV or more on such a carrier, even on one structure.", "These further numbers aren't settled. By HSE06's own states, at +4, +3, +2, +1, −1 and −2, (+2/−1) lies 0.74 eV above the valence-band top.", "The remaining notes are on the crystal's structure and ground state.", "The crystal lies 59 meV per atom above another structure of this formula, one from our own calculations in space group P6_3mc too but with its atoms arranged differently.", "At its size, the gap in r²SCAN is typically 20 to 40% too narrow, by our tests, and can be under half the real one."]}, "run_times": {"this_property": ["Our DFT code, r²SCAN single point (26 atoms, 48 k-points): 7 s on 4 vCPUs (AMD EPYC).", "Our DFT code, HSE06 single point with band energies (26 atoms, 75 k-points, bands at 2 k-points): 2.0 min on 16 vCPUs (AMD EPYC).", "Our DFT code, r²SCAN single point with band energies (26 atoms, 75 k-points, bands at 4 k-points): 11 s on 4 vCPUs (AMD EPYC).", "Our DFT code, r²SCAN DFPT Γ-point phonons, permittivity and Born charges with their ground state (26 atoms, 108 k-points, further k-points of its own for the field's response): 1.9 min on 16 vCPUs (AMD EPYC).", "pydefect, finite-size charge corrections, 60 runs: 2 to 7 s each on 4 vCPUs (AMD EPYC), summing to 2.5 min.", "Its runs, timed or not, include those on the perfect crystal, and the semilocal search for the defect's structures."]}}